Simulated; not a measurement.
{"formula": "Tl2(SeO3)3", "space_group": "P2_1/c", "property": "relaxed structure and formation energy", "method": {"name": "r²SCAN+rVV10", "program": "our DFT code", "known_error": "On layered crystals in our tests, it missed measured formation enthalpies by 0.08 eV per atom and volumes by 1.9% on average. Its competing phases and elements may have used any of our builds. Put on one zero, their energies agreed within 0.13 meV per atom in nine of ten, but about one magnetic run in fifty ended in another state."}, "notes": ["A learned potential took the relaxation's first steps, and DFT finished it. No distortion of lower symmetry was looked for, except any that an order of spins or orbitals brings, so the crystal may be unstable against one.", "The values with spin–orbit coupling rest on a further run, with no atom moved. All the others leave it out. In our tests on six compounds, our DFT code and VASP differed by 0.01 eV per atom on average in the coupling's effect on the formation energy.", "The hull is built from a list of measured and predicted phases of these elements, in the same method. Most of those were relaxed by a learned potential and then loosely by DFT, which in a few left the potential's cell as it was.", "Without spin–orbit coupling, which lowers free atoms of Tl, Pb, Bi and Po, the cohesive energy is too high.", "A label such as Tl1 counts that element's sites, in the structure's order.", "The formation energy is relative to hcp Tl, trigonal Se and O₂ molecules.", "Our list of phases has no other structure of this formula, so none was compared.", "The gap in r²SCAN+rVV10 is typically 20 to 30% too narrow, by our tests."], "structure": {"cell": {"a": 4.535, "b": 11.294, "c": 16.783, "beta": 98.77}, "sites": [["Tl", "4e", 0.1042, 0.1492, 0.376], ["Tl", "4e", 0.3847, 0.5617, 0.706], ["Se", "4e", 0.1255, 0.6762, 0.3122], ["Se", "4e", 0.2352, 0.1062, 0.9573], ["Se", "4e", 0.3098, 0.0588, 0.5871], ["O", "4e", 0.0658, 0.536, 0.9185], ["O", "4e", 0.0564, 0.5264, 0.5892], ["O", "4e", 0.0564, 0.0646, 0.2493], ["O", "4e", 0.0795, 0.2354, 0.9826], ["O", "4e", 0.1586, 0.7416, 0.7261], ["O", "4e", 0.3728, 0.1696, 0.8754], ["O", "4e", 0.3972, 0.1293, 0.6773], ["O", "4e", 0.4059, 0.5861, 0.1114], ["O", "4e", 0.4556, 0.6105, 0.3412]], "relaxed_in": "r²SCAN+rVV10", "before_relaxation": {"source": "a measured one from the Crystallography Open Database", "space_group": "P2_1/c", "cell": {"a": 4.567, "b": 11.219, "c": 16.861, "beta": 99.06}, "sites": [["Tl", "4e", 0.1077, 0.1496, 0.3751], ["Tl", "4e", 0.38, 0.5608, 0.7054], ["Se", "4e", 0.1239, 0.6787, 0.3108], ["Se", "4e", 0.2342, 0.1043, 0.954], ["Se", "4e", 0.3097, 0.0565, 0.5892], ["O", "4e", 0.0627, 0.5337, 0.9177], ["O", "4e", 0.0638, 0.5272, 0.5898], ["O", "4e", 0.0714, 0.0697, 0.2484], ["O", "4e", 0.0888, 0.2363, 0.9808], ["O", "4e", 0.1645, 0.7414, 0.7245], ["O", "4e", 0.3658, 0.1662, 0.8728], ["O", "4e", 0.3987, 0.1241, 0.6817], ["O", "4e", 0.4068, 0.5895, 0.1098], ["O", "4e", 0.4393, 0.6081, 0.3403]]}}, "values": {"formation_energy_eV_per_atom": -0.857, "energy_above_hull_meV_per_atom": 0, "cohesive_energy_eV_per_atom": 3.6, "band_gap_eV": 2.8, "gap_is_direct": false, "least_direct_gap_eV": 2.82, "density_g_per_cm3": 6.17, "volume_Å3_per_atom": 15.17, "magnetic_order": "none", "formation_energy_with_spin_orbit_eV_per_atom": -0.839, "band_gap_with_spin_orbit_eV": 2.81, "least_direct_gap_with_spin_orbit_eV": 2.83, "dimensions_of_bonding": 2, "is_polar": false, "nearest_neighbours_Å": {"Se–O": 1.68, "Tl–O": 2.19}, "neighbours": {"Tl1": "7 O at 2.23 to 2.46 Å", "Tl2": "6 O at 2.19 to 2.32 Å [TlO₆ octahedron, angles 73 to 119°]", "Se1, Se2 and Se3": "3 O at 1.68 to 1.75 Å [SeO₃ trigonal pyramid]", "O1, O2, O4, O7 and O9": "1 Se at 1.68 to 1.71 Å and 1 Tl at 2.19 to 2.31 Å (Se–O–Tl 103 to 131°)", "O3, O5, O6 and O8": "1 Se at 1.73 to 1.75 Å and 2 Tl at 2.24 to 2.46 Å"}, "lowest_mixture_of_other_formulas": [{"formula": "Tl2(SeO3)2(SeO4)", "space_group": "P2_1/c", "share_of_atoms": 0.536, "formation_energy_eV_per_atom": -0.814, "structure_is_by_analogy": true}, {"formula": "TlSeO3", "space_group": "P2_1/c", "share_of_atoms": 0.357, "formation_energy_eV_per_atom": -0.895, "structure_is_by_analogy": true}, {"formula": "SeO2", "space_group": "P4_2/mbc", "share_of_atoms": 0.107, "formation_energy_eV_per_atom": -0.753, "structure_is_from": "the Materials Project"}], "energy_above_that_mixture_meV_per_atom": -21}, "measured": ["Measured at 120 K: a = 4.567 Å, b = 11.219 Å, c = 16.861 Å and β = 99.06° (Harrison, Acta Crystallographica C, 2005; COD 2014964). The relaxed volume is 0.4% smaller. In the measured cell, the relaxed fractional coordinates put every atom within 0.10 Å of its measured place.", "Measured: volume 15.23 Å³/atom (120 K, diffraction)."], "notes_on_the_results": {"notes": ["Through its 7 O, Tl1 shares edges with 3 Se, and corners with 5 Tl and 1 Se. Through its 6 O, Tl2 shares corners with 3 Tl (Tl–O–Tl 124 to 140°) and 6 Se. Through its 3 O, Se1 shares an edge with 1 Tl, and corners with 3 Tl. Through their 3 O, Se2 and Se3 each share an edge with 1 Tl, and corners with 2 Tl.", "The strongest bonds, judged by their lengths, form layers, and the shortest contact between those is Se–O at 2.89 Å.", "The relaxed crystal is itself among the listed phases, one from the Materials Project, and the Materials Project or the COD lists a sample in its space group.", "No moments survive from a start with parallel spins.", "The band gap is indirect, from the zone-boundary point k = (0.5, 0.5, 0) to a point near k = (0.36, 0, −0.19). The least direct gap lies at a point near k = (0.39, 0, −0.27). Here k is in the reciprocal axes of the conventional cell."]}, "run_times": {"relaxation_and_ground_state": ["The learned potential PET-MAD, first guess at the structure, which DFT may not use (56 atoms): 32 s on 4 vCPUs (AMD EPYC).", "Our DFT code, r²SCAN+rVV10 single point, 2 runs (56 atoms): 7 s (8 k-points) and 14 s (12 k-points, spin-polarised) on 16 vCPUs (AMD EPYC).", "Our DFT code, r²SCAN+rVV10 relaxation, 2 runs (56 atoms): 34 s (12 k-points, 9 steps) and 56 s (48 k-points, 2 steps) on 16 vCPUs.", "Our DFT code, r²SCAN+rVV10 single point with band energies, 2 runs (56 atoms, 12 k-points): 14 s (bands at 17 k-points) and 24 s (bands at 29 k-points) on 16 vCPUs (AMD EPYC).", "Our DFT code, r²SCAN+rVV10+SOC single point with band energies (56 atoms, 8 k-points, bands at 13 k-points): 49 s on 16 vCPUs (AMD EPYC).", "Together these used 55 vCPU-minutes."]}}